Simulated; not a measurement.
{"formula": "Mn2N", "space_group": "Pbcn", "property": "a calculation that gave no result", "of": {"calculation": "the Boltzmann equation for a magnet"}, "method": {"name": "An attempt at harmonic phonons and their coupling to each spin's electrons by linear response in PBEsol, without spin–orbit coupling, and then at the Boltzmann equation", "program": "dft"}, "notes": ["The remaining notes are on the crystal's structure and ground state.", "r²SCAN can give a metal moments that are too large, or that the real one lacks, and can choose the wrong order.", "r²SCAN's large moments on Mn made several metals' volumes over 5% too large in our tests."], "caution": "The crystal's structure or ground state is in some doubt; see the notes after the results.", "structure": {"cell": {"a": 4.641, "b": 5.756, "c": 4.984}, "sites": [["Mn", "8d", 0.2473, 0.1255, 0.0874], ["N", "4c", 0, 0.3705, 0.25]], "relaxed_in": "r²SCAN", "starting_structure": "a calculated one from the Materials Project"}, "ground_state": {"method": "r²SCAN", "program": "dft", "energy_above_hull_meV_per_atom": 38, "magnetic_order": "antiferromagnetic"}, "notes_on_the_results": {"notes": ["No value is given. PBEsol loses or turns 49% of its moments, so the response would be of another state than the ground state's. Either state may be the real one. The calculation needed more memory than a run is given here. The run wasn't on the structure given, but on the one to which it relaxes again in PBEsol.", "The remaining notes are on the crystal's structure and ground state.", "Another structure of this formula, one built by analogy in space group P4_2/mnm, lies 33 meV per atom below the crystal.", "A non-collinear magnetic order, of which none was calculated, is likely to be lower.", "In its magnetic order, a distortion strains the crystal by up to 0.2% and shifts atoms by up to 0.04 Å, which is averaged out in the structure that is given."]}, "run_times": {"this_calculation": ["PBEsol single point (24 atoms, 36 k-points, spin-polarised): 14 s on 4 vCPUs (AMD EPYC).", "PBEsol single point (24 atoms, 392 k-points, spin-polarised): 23 s on 16 vCPUs (AMD EPYC).", "PBEsol relaxation, 2 runs (24 atoms, spin-polarised): 25 s (180 k-points, 4 steps) and 39 s (144 k-points, 10 steps) on 16 vCPUs (AMD EPYC).", "PBEsol DFPT electron–phonon coupling with its ground state and Boltzmann resistivity, out of memory (24 atoms, 243 k-points, 9-point q-mesh, spin-polarised): 12 h on 60 vCPUs (AMD EPYC).", "Together these used 717 vCPU-hours."]}}